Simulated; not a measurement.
{"formula": "Ba7Sc6Al2O19", "space_group": "P6_3/mmc", "property": "electric field gradients and quadrupole couplings", "method": {"name": "r²SCAN", "program": "dft", "known_error": "In our tests on 74 crystals, 83 quadrupole couplings of various elements lay typically 10% from the measured ones, and within 25% four times in five, though small ones can be far off."}, "notes": ["The gradients are for atoms at rest. Vzz is the tensor's principal value of largest size. A coupling is the size of eQVzz/h, for the isotope's tabulated quadrupole moment Q (Stone, IAEA, INDC(NDS)-0833, 2021). A site's number counts its element's sites in the structure's order.", "The remaining notes are on the crystal's structure and ground state.", "The gap in r²SCAN is typically 20 to 30% too narrow, by our tests."], "structure": {"cell": {"a": 5.797, "c": 35.323}, "sites": [["Ba", "2b", 0, 0, 0.25], ["Ba", "4e", 0, 0, 0.0535], ["Ba", "4f", "1/3", "2/3", 0.107], ["Ba", "4f", "1/3", "2/3", 0.6723], ["Sc", "4e", 0, 0, 0.1483], ["Sc", "4f", "1/3", "2/3", 0.0052], ["Sc", "4f", "1/3", "2/3", 0.5787], ["Al", "4f", "1/3", "2/3", 0.2011], ["O", "2c", "1/3", "2/3", 0.25], ["O", "12k", 0.166, 0.332, 0.6123], ["O", "12k", 0.1684, 0.3368, 0.1848], ["O", "12k", 0.4952, 0.9904, 0.5381]], "relaxed_in": "r²SCAN", "starting_structure": "a calculated one from the Materials Project"}, "values": {"sites": {"Ba1": {"Vzz_1e21_V_per_m2": -26.6, "asymmetry": 0.0, "isotope": "137Ba", "quadrupole_coupling_size_MHz": 152, "highest_NQR_line_MHz": 75.9}, "Ba2": {"Vzz_1e21_V_per_m2": 14.4, "asymmetry": 0.0, "isotope": "137Ba", "quadrupole_coupling_size_MHz": 82.1, "highest_NQR_line_MHz": 41.1}, "Ba3": {"Vzz_1e21_V_per_m2": 10.2, "asymmetry": 0.0, "isotope": "137Ba", "quadrupole_coupling_size_MHz": 58.2, "highest_NQR_line_MHz": 29.1}, "Ba4": {"Vzz_1e21_V_per_m2": 15.6, "asymmetry": 0.0, "isotope": "137Ba", "quadrupole_coupling_size_MHz": 88.8, "highest_NQR_line_MHz": 44.4}, "Sc1": {"Vzz_1e21_V_per_m2": -1.41, "asymmetry": 0.0, "isotope": "45Sc", "quadrupole_coupling_size_MHz": 7.5, "highest_NQR_line_MHz": 1.61}, "Sc2": {"Vzz_1e21_V_per_m2": -3.22, "asymmetry": 0.0, "isotope": "45Sc", "quadrupole_coupling_size_MHz": 17.2, "highest_NQR_line_MHz": 3.68}, "Sc3": {"Vzz_1e21_V_per_m2": -1.76, "asymmetry": 0.0, "isotope": "45Sc", "quadrupole_coupling_size_MHz": 9.34, "highest_NQR_line_MHz": 2.0}, "Al": {"Vzz_1e21_V_per_m2": 0.049, "asymmetry": 0.0, "Vzz_axis": "along c (towards a neighbouring O)", "isotope": "27Al", "quadrupole_coupling_size_MHz": 0.174, "highest_NQR_line_MHz": 0.052}, "O1": {"Vzz_1e21_V_per_m2": 1.23, "asymmetry": 0.0, "isotope": "17O", "quadrupole_coupling_size_MHz": 0.761, "highest_NQR_line_MHz": 0.228}, "O2": {"Vzz_1e21_V_per_m2": -1.06, "asymmetry": 0.05, "isotope": "17O", "quadrupole_coupling_size_MHz": 0.659, "highest_NQR_line_MHz": 0.198}, "O3": {"Vzz_1e21_V_per_m2": 0.54, "asymmetry": 0.65, "isotope": "17O", "quadrupole_coupling_size_MHz": 0.335, "highest_NQR_line_MHz": 0.094}, "O4": {"Vzz_1e21_V_per_m2": -0.81, "asymmetry": 0.51, "isotope": "17O", "quadrupole_coupling_size_MHz": 0.5, "highest_NQR_line_MHz": 0.143}}}, "ground_state": {"method": "r²SCAN", "program": "dft", "energy_above_hull_meV_per_atom": 0, "magnetic_order": "none"}, "notes_on_the_results": {"notes": ["By Löwdin's projections, Al's p orbital along the axis of Vzz holds 0.44 electrons, and the two across it 0.45 each on average. These counts move charge from anions to cations, so they compare only between sites with like neighbours, and to about 0.03 electron. In our tests an imbalance of under 0.2 electron followed the gradient poorly."]}, "run_times": {"this_property": ["r²SCAN single point with electric field gradients (68 atoms, 98 k-points): 55 s on 16 vCPUs (AMD EPYC).", "r²SCAN single point (68 atoms, 98 k-points): 78 s on 16 vCPUs (AMD EPYC).", "Together these used 35 vCPU-minutes."]}}